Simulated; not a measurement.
{"formula": "SrPdGa11", "space_group": "C2/m", "property": "electric field gradients and quadrupole couplings", "method": {"name": "r²SCAN", "program": "dft", "known_error": "In our tests on 74 crystals, 83 quadrupole couplings of various elements lay typically 10% from the measured ones, and within 25% four times in five, though small ones can be far off."}, "notes": ["The gradients are for atoms at rest. Vzz is the tensor's principal value of largest size. A coupling is the size of eQVzz/h, for the isotope's tabulated quadrupole moment Q (Stone, IAEA, INDC(NDS)-0833, 2021). A site's number counts its element's sites in the structure's order."], "caution": "Some of these results are doubtful; see the notes after them.", "structure": {"cell": {"a": 5.198, "b": 12.309, "c": 8.132, "beta": 110.24}, "sites": [["Sr", "2a", 0, 0, 0], ["Pd", "2c", 0, 0, 0.5], ["Ga", "2d", 0, 0.5, 0.5], ["Ga", "4e", 0.25, 0.25, 0], ["Ga", "8j", 0.1137, 0.3869, 0.2411], ["Ga", "8j", 0.1677, 0.176, 0.3678]], "relaxed_in": "r²SCAN", "starting_structure": "a calculated one from the Alexandria database"}, "values": {"sites": {"Sr": {"Vzz_1e21_V_per_m2": 3.91, "asymmetry": 0.45, "isotope": "87Sr", "quadrupole_coupling_size_MHz": 28.8, "highest_NQR_line_MHz": 4.73}, "Pd": {"Vzz_1e21_V_per_m2": null}, "Ga1": {"Vzz_1e21_V_per_m2": -5.12, "asymmetry": 0.76, "Vzz_axis": "towards a neighbouring Pd", "isotope": "69Ga", "quadrupole_coupling_size_MHz": 21.2, "highest_NQR_line_MHz": 11.5}, "Ga2": {"Vzz_1e21_V_per_m2": 5.38, "asymmetry": 0.89, "Vzz_axis": "at 85° to its shortest bond (to Ga)", "isotope": "69Ga", "quadrupole_coupling_size_MHz": 22.2, "highest_NQR_line_MHz": 12.5}, "Ga3": {"Vzz_1e21_V_per_m2": 2.87, "asymmetry": 0.87, "Vzz_axis": "at 82° to its shortest bond (to Pd)", "isotope": "69Ga", "quadrupole_coupling_size_MHz": 11.9, "highest_NQR_line_MHz": 6.65}, "Ga4": {"Vzz_1e21_V_per_m2": -5.57, "asymmetry": 0.12, "Vzz_axis": "at 30° to its shortest bond (to Pd)", "isotope": "69Ga", "quadrupole_coupling_size_MHz": 23.0, "highest_NQR_line_MHz": 11.6}}}, "ground_state": {"method": "r²SCAN", "program": "dft", "energy_above_hull_meV_per_atom": 132, "magnetic_order": "none"}, "notes_on_the_results": {"notes": ["In 10²¹ V/m², Vzz comes out as −0.24 (asymmetry 0.10) at Pd. That isn't given as a value, since it changes much with the k-points.", "By Löwdin's projections, Ga1's p orbital along the axis of Vzz holds 0.76 electrons, and the two across it 0.67 each on average; Ga2's p orbital along the axis of Vzz holds 0.54 electrons, and the two across it 0.68 each on average; Ga4's p orbital along the axis of Vzz holds 0.69 electrons, and the two across it 0.57 each on average. These counts move charge from anions to cations, so they compare only between sites with like neighbours, and to about 0.03 electron. In our tests an imbalance of under 0.2 electron followed the gradient poorly.", "At Sr, a coarser mesh of k-points may change the gradient by up to a quarter, or by 0.04 × 10²¹ V/m² where it is small.", "Where the asymmetry is near 1, Vzz's sign and axis say little."]}, "run_times": {"this_property": ["r²SCAN single point with electric field gradients, 2 runs (13 atoms): 18 s (375 k-points) and 58 s (882 k-points) on 16 vCPUs (Intel Xeon).", "r²SCAN single point (13 atoms, 375 k-points): 55 s on 16 vCPUs (Intel Xeon).", "Together these used 35 vCPU-minutes."]}}